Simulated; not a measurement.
{"formula": "Ba4Sb2SiSe11", "space_group": "Cmc2_1", "property": "spin–orbit splittings at the band edges", "method": {"name": "r²SCAN with spin–orbit coupling", "program": "dft", "known_error": "In our tests on 11 semiconductors with no atom heavier than tellurium, r²SCAN's split-off energies were typically 5% under the measured ones (in Carrier and Wei, arXiv:cond-mat/0403409), while its gaps are usually too narrow, and its spin splittings have had only one test against measurement (Sakano et al., arXiv:1205.3005)."}, "notes": ["The bands, and so the gap, were made self-consistent with spin–orbit coupling, with no atom moved.", "Coordinates of k are in the reciprocal axes of the conventional cell.", "The remaining notes are on the crystal's structure and ground state.", "The gap in r²SCAN+rVV10 is typically 20 to 30% too narrow, by our tests."], "structure": {"cell": {"a": 9.426, "b": 25.614, "c": 8.781}, "sites": [["Ba", "8b", 0.2456, 0.0384, 0], ["Ba", "8b", 0.247, 0.2904, 0.2633], ["Sb", "4a", 0, 0.1489, 0.3315], ["Sb", "4a", 0, 0.3551, 0.8311], ["Si", "4a", 0, 0.4206, 0.1725], ["Se", "4a", 0, 0.0299, 0.2838], ["Se", "4a", 0, 0.0538, 0.6553], ["Se", "4a", 0, 0.1162, 0.8557], ["Se", "4a", 0, 0.2335, 0.4911], ["Se", "4a", 0, 0.268, 0.9726], ["Se", "4a", 0, 0.3753, 0.3922], ["Se", "4a", 0, 0.4941, 0.7445], ["Se", "8b", 0.191, 0.4003, 0.0245], ["Se", "8b", 0.2179, 0.164, 0.1578]], "relaxed_in": "r²SCAN+rVV10", "starting_structure": "a calculated one from the Materials Project"}, "values": {"r²SCAN_gap_without_the_coupling_eV": 1.23, "r²SCAN_gap_with_the_coupling_eV": 1.23, "valence_top_at": "Γ", "conduction_bottom_at": "near k = (0, 0, 0.46)", "valence_spin_splitting_meV": 0, "valence_spin_splitting_coefficient_α_eV_Å": "under 0.05", "conduction_spin_splitting_meV": 0}, "measured": ["Measured: band gap 1.43 eV (orthorhombic)."], "ground_state": {"method": "r²SCAN+rVV10", "program": "dft", "energy_above_hull_meV_per_atom": 0, "magnetic_order": "none"}, "notes_on_the_results": {"notes": ["Without the coupling, neither edge is a threefold level that lies clear of the other bands, so no split-off energy is given.", "Spins at the valence edge: the band's two branches lie within 1 meV of each other. Near Γ they have no splitting that is linear in k, or one with a coefficient under 0.05 eV Å. The fit gives about 0.046, which is too small to be resolved here.", "Spins at the conduction edge: the band's two branches lie within 1 meV of each other. The edge lies 0.030 Å⁻¹ from the zone-boundary point k = (0, 0, 0.5), where time reversal makes them meet, and 3.0 meV lower than the band there. That is more than the splitting, so the edge has been moved by something else, and no linear coefficient describes it."]}, "run_times": {"this_property": ["r²SCAN single point (36 atoms, 15 k-points): 52 s on 4 vCPUs (AMD EPYC).", "r²SCAN single point (36 atoms, 36 k-points): 36 s on 16 vCPUs (AMD EPYC).", "r²SCAN single point with band energies, 5 runs (36 atoms, 15 k-points): from 24 s (bands at 4 k-points) to 99 s (bands at 16 k-points) on 16 vCPUs (AMD EPYC), summing to 5.7 min.", "r²SCAN+SOC single point with band energies (36 atoms, 15 k-points, with a search for the band edges over many further k-points): 9.2 min on 16 vCPUs (AMD EPYC).", "Together these used 4.2 vCPU-hours."]}}